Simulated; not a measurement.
{"formula": "ZrTi4Rh5", "space_group": "P4/mmm", "property": "optical response and colour of a metal", "method": {"name": "r²SCAN", "program": "dft", "known_error": "In our tests on 21 metals, its reflectance near 633 nm missed the measured one by 4 percentage points in the median, but by 19 to 28 in copper, TiN and AuAl₂, and in an earlier test by 38 in VN."}, "notes": ["The spectrum is that of independent particles, without local fields or spin–orbit coupling. The free electrons' damping isn't calculated, but taken as 0.1 eV. The transitions between bands are smeared by 0.1 eV, and their lifetimes, which would smooth peaks and dips, are left out.", "A reflectance is a flat surface's at normal incidence, and the colour is that of its mirror reflection in daylight. They and ε are means over polarisations. The film is free-standing and has that mean ε, and the sunlight is AM1.5G. The sphere is far smaller than the wavelength, and a value for a range is a mean over photon energy. The dip is the lowest clear local minimum from 390 to 750 nm, and its place is only rough.", "The lowest plasmon is taken as the first energy at which ε₁ rises through zero with an ε₂ under 2, or under 5 if that zero is sharp. The strongest peak of energy loss can lie far higher. Over 8 eV ε₁ often grazes zero, so the plasmon can be many eV wide, and another zero could have counted. Its energy hasn't been tested against measurement."], "structure": {"cell": {"a": 3.069, "c": 16.267}, "sites": [["Zr", "1a", 0, 0, 0], ["Ti", "2g", 0, 0, 0.2112], ["Ti", "2g", 0, 0, 0.405], ["Rh", "1d", 0.5, 0.5, 0.5], ["Rh", "2h", 0.5, 0.5, 0.1247], ["Rh", "2h", 0.5, 0.5, 0.3105]], "relaxed_in": "r²SCAN", "starting_structure": "a calculated one from the Alexandria database"}, "values": {"unscreened_plasma_energy_of_free_electrons_eV": 4.17, "least_unscreened_plasma_energy_over_polarisations_eV": 2.11, "polarisation_of_plasmon_and_onset": "across c", "lowest_plasmon_eV": 11.24, "interband_onset_eV": null, "reflectance_percent": {"450 nm": 47, "550 nm": 43, "633 nm": 49, "650 nm": 51}, "permittivity_at_633_nm": {"ε1": 0.93, "ε2": 16}, "dip_in_reflectance": {"wavelength_nm": 510, "reflectance_percent": 42}, "interband_ε2": {"0.5 eV": 72, "0.75 eV": 60, "1 eV": 30, "1.25 eV": 22, "1.5 eV": 22, "2 eV": 15, "3 eV": 19, "5 eV": 13}, "colour_CIELAB": {"L*": 72, "a*": 5, "b*": -2, "C*": 6}, "sunlight_absorbed_by_an_opaque_piece_percent": 43, "daylight_through_a_10_nm_film_percent": 30, "width_of_hyperbolic_range_eV": 0.0, "absorption_of_a_small_sphere_in_water_um2_per_um3": {"400 to 700 nm": 12, "700 to 1350 nm": 5.9}, "mean_interband_ε2_from_800_to_2500_nm": 38}, "ground_state": {"method": "r²SCAN", "program": "dft", "energy_above_hull_meV_per_atom": 35, "magnetic_order": "none"}, "notes_on_the_results": {"notes": ["The free electrons' plasma energy is 4.17 eV (4.9 across c and 2.1 along c). The plasmon is given for light polarised across c, where the crystal conducts best. That polarisation's ε₁ first rises through zero at 1.78 eV, but with an ε₂ of 18 that is too damped to count as a plasmon. The lowest zero that is sharp, or has little loss, is the plasmon at 11.24 eV.", "Up to 8 eV, the mean ε₂ of the transitions between bands has a local peak of 24 at 3.9 eV. For light polarised across c, the ε₂ of the transitions between bands is already over 1 at 0.3 eV, the lowest energy that is looked at, so no onset is given. A clear window, in which it stays under 1 just above the plasmon, is looked for only where the plasmon lies under 5 eV.", "At 633 nm, by axis, ε is 2.2 + 16i across c and −1.6 + 16i along c. Depending on the polarisation, it reflects 48% across c and 52% along c, a contrast of 5 points by the unrounded values.", "Between 0.5 and 5 eV, a small sphere of it in water absorbs with its most prominent peak at 2.16 eV, where its cross-section for each volume is 13 μm² per μm³ and ε is 0.90 + 14i for the polarisation that absorbs most. By 5 eV that cross-section has risen further, to 38. The sphere's plasmon needs ε₁ near −3.5 and a small ε₂.", "From 1.79 eV to 2.08 eV, ε₁ is negative for one polarisation and positive for another, and that is the widest of several such stretches. But to count as hyperbolic it has to be larger in size than ε₂ in both, and no such range is 0.05 eV wide. Within that stretch it comes nearest at 1.93 eV, where ε is 1.8 + 16i across c and −2.0 + 17i along c."]}, "run_times": {"this_property": ["r²SCAN single point with independent-particle optics (10 atoms, 392 k-points, 174 bands, k·p interpolation between the k-points): 2.2 min on 4 vCPUs (AMD EPYC)."]}}